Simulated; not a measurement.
{"formula": "KAcSnO4", "space_group": "I4mm", "property": "orbital make-up of the electronic states", "method": {"name": "r²SCAN, with Löwdin's projections of the states", "program": "our DFT code", "known_error": "In our tests on 61 crystals, our DFT code and VASP agreed within 0.05 eV on a centre and 1 point on a share nine times in ten, but another choice of orbitals often changes a share by 10 to 60% of itself, and typically moves a centre by 0.1 eV, or by 0.3 for an early metal's d and 0.7 for a metal's p."}, "notes": ["Our DFT code projects the states on free atoms' orbitals, made orthogonal by Löwdin's method, and our own script averages over energy, so counts and shares are approximate.", "A shell's centre is the mean energy of the middle 80% of its filled states, over all its element's atoms, and its marks are the means around their 10% and 90% points. Its count includes its share of the bonds, so a formally empty shell has one too.", "What a shell has below the lowest energy that is counted, as in the 2s bands of N, O and F, is left out, so its count can be short.", "Energies are from the valence-band top, and states are counted down to −12 eV, or −17 for K 3p and Sn 5s. A shell may have gaps between its marks, so its centre is a mean and needn't be a level. Weight in a distant band can pull a mark far out, and the centre too.", "The shares of the highest filled and the lowest empty state are means over any states that are degenerate with them. Those within 0.3 eV can differ, since a flatter band nearby can outweigh that state.", "The d shell of Ac is wide enough to take in part of the neighbours' states, so its weight in the filled states can be too high.", "The f shell of Ac is empty in the free atom, so its count is mixed in from other states, and its weight in the filled states depends much on the projection.", "These states are calculated without spin–orbit coupling, which would split Sn 5p.", "The remaining notes are on the crystal's structure and ground state.", "The gap in r²SCAN is typically 20 to 30% too narrow, by our tests."], "caution": "Some of these results are doubtful; see the notes after them.", "values": {"filled_shells": {"K 3p": {"electrons_per_atom": 5.9, "centre_eV": -11.4, "lower_mark_eV": -11.5, "upper_mark_eV": -11.3}, "Ac 6d": {"electrons_per_atom": 1.1, "centre_eV": -1.71, "lower_mark_eV": -3.9, "upper_mark_eV": -0.5}, "Ac 5f": {"electrons_per_atom": 0.4, "centre_eV": -1.48, "lower_mark_eV": -5.5, "upper_mark_eV": -0.2}, "Sn 5s": {"electrons_per_atom": 0.6, "centre_eV": -5.95, "lower_mark_eV": -8.8, "upper_mark_eV": -2.5}, "Sn 5p": {"electrons_per_atom": 0.9, "centre_eV": -3.33, "lower_mark_eV": -5.6, "upper_mark_eV": -1.4}, "O 2p": {"electrons_per_atom": 5.0, "centre_eV": -1.39, "lower_mark_eV": -4.0, "upper_mark_eV": -0.2}}, "shares_within_0.3_eV_of_the_valence_band_top_percent": {"O 2p": 93, "Ac 5f": 2, "Ac 6d": 1, "the rest": 4}, "shares_within_0.3_eV_of_the_conduction_band_bottom_percent": {"Sn 5s": 27, "O 2p": 19, "Ac 6d": 1, "Ac 5f": 1, "the rest": 52}, "shares_of_the_highest_filled_state_percent": {"O 2p": 93, "Ac 6d": 1, "Ac 5f": 1, "the rest": 5}, "shares_of_the_lowest_empty_state_percent": {"Sn 5s": 25, "O 2p": 17, "the rest": 57}}, "structure": {"cell": {"a": 4.083, "c": 12.929}, "sites": [["K", "2a", 0, 0, 0], ["Ac", "2a", 0, 0, 0.2944], ["Sn", "2a", 0, 0, 0.6368], ["O", "2a", 0, 0, 0.481], ["O", "2a", 0, 0, 0.8015], ["O", "4b", 0, 0.5, 0.1583]], "relaxed_in": "r²SCAN", "starting_structure": "a calculated one from the Alexandria database"}, "ground_state": {"method": "r²SCAN", "program": "our DFT code", "energy_above_hull_meV_per_atom": 1, "magnetic_order": "none"}, "notes_on_the_results": {"notes": ["The highest energy at which K 3p holds most of the states is −11.31 eV, and the next band begins 3.65 eV above that.", "The rest of the states lies in shells that aren't named, such as most elements' outer s, or in no orbital, as between the atoms. At the conduction-band bottom it is so large that the named shells are a poor description. Most metals' empty p shells aren't projected on, so their neighbours' counts and shares take in part of that weight."]}, "run_times": {"this_property": ["Our DFT code, r²SCAN single point with density of states (7 atoms, 7×7×7 k-mesh, 14×14×14 k-mesh for the density of states): 45 s on 16 vCPUs (Intel Xeon)."]}}